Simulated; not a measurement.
{"formula": "C9H14BrNO", "space_group": "Cc", "property": "effective masses", "method": {"name": "r²SCAN+rVV10 without spin–orbit coupling or phonons, as the bare bands' conductivity masses, averaged over each edge's carriers at 300 K", "program": "The DFT code and BoltzTraP2 26.3.1"}, "notes": ["A carrier's mass is the harmonic mean over directions.", "The distance to the next band is the least at one k-point, among the states within 0.1 eV of the edge.", "A density-of-states mass gives the effective density of states at 300 K, and can lie under the conductivity mass where a band isn't parabolic.", "Coordinates of k are in the reciprocal axes of the conventional cell.", "The remaining notes are on the crystal's structure and ground state.", "In a crystal of molecules, the gap in r²SCAN+rVV10 was typically 35 to 45% narrower than by G₀W₀ in our tests."], "values": {"electron_mass_mₑ": 3.8, "electron_masses_by_direction_mₑ": {"along b": 2.3, "at 5° from [10−1]": 3.7, "at 23° from [101]": 12}, "electron_density_of_states_mass_mₑ": 5.2, "effective_density_of_conduction_states_at_300_K_per_cm3": 3e+20, "conduction_bottom_at": "near k = (0.17, 1, 0.19)", "distance_to_the_next_conduction_band_eV": 0.0, "hole_mass_mₑ": 12, "hole_masses_by_direction_mₑ": {"normal to the bc plane": 6.7, "along c": 19, "along b": 22}, "hole_density_of_states_mass_mₑ": 10, "effective_density_of_valence_states_at_300_K_per_cm3": 8e+20, "valence_top_at": "near k = (0.44, 1, −0.12)", "distance_to_the_next_valence_band_eV": 0.0}, "structure": {"cell": {"a": 5.888, "b": 18.571, "c": 8.048, "beta": 95.32}, "sites": [["C", "4a", 0, 0.0514, 0], ["C", "4a", 0.0279, 0.3036, 0.0599], ["C", "4a", 0.1355, 0.1594, 0.4135], ["C", "4a", 0.1614, 0.1052, 0.2716], ["C", "4a", 0.1579, 0.0969, 0.9025], ["C", "4a", 0.3371, 0.1391, 0.175], ["C", "4a", 0.3462, 0.2074, 0.4178], ["C", "4a", 0.3833, 0.114, 0.0072], ["C", "4a", 0.4435, 0.4105, 0.659], ["H", "4a", 0.081, -0.0006, 0.0327], ["H", "4a", 0.0735, 0.1473, 0.8622], ["H", "4a", 0.1197, 0.1339, 0.5336], ["H", "4a", 0.1849, 0.2752, 0.0404], ["H", "4a", 0.1967, 0.0691, 0.7888], ["H", "4a", 0.2301, 0.0537, 0.3214], ["H", "4a", 0.3041, 0.2648, 0.4192], ["H", "4a", 0.328, 0.4428, 0.7279], ["H", "4a", 0.3435, 0.4605, 0.4208], ["H", "4a", 0.3555, 0.3595, 0.6282], ["H", "4a", 0.4852, 0.1539, 0.9474], ["H", "4a", 0.4622, 0.2121, 0.6766], ["H", "4a", 0.4855, 0.0645, 0.0202], ["H", "4a", 0.4819, 0.3084, 0.883], ["O", "4a", 0.098, 0.2664, 0.7078], ["N", "4a", 0.4378, 0.1933, 0.2537], ["Br", "4a", 0.1186, 0.4055, 0.0871]], "relaxed_in": "r²SCAN+rVV10", "starting_structure": "a measured one from the Crystallography Open Database"}, "ground_state": {"method": "r²SCAN+rVV10", "program": "dft", "energy_above_hull_meV_per_atom": 224, "magnetic_order": "none"}, "notes_on_the_results": {"notes": ["The remaining notes are on the crystal's structure and ground state.", "Its volume ends 7% smaller than in the measured structure from which it began. The calculation leaves out thermal and zero-point expansion."], "on_the_method": {"known_error": "We have no test on crystals of molecules or on bands as narrow as its electrons' and holes', whose masses depend strongly on the functional, and whose real carriers often hop as small polarons."}}, "run_times": {"this_property": ["r²SCAN+rVV10 single point with band energies, 6 runs (52 atoms, 24 k-points): from 9 s (bands at 2 k-points) to 69 s (bands at 320 k-points) on 16 vCPUs (AMD EPYC), summing to 3.8 min.", "BoltzTraP2, band interpolation and Boltzmann transport (52 atoms, 5 bands, 402 irreducible k-points): 6 s on 4 vCPUs (AMD EPYC).", "Together these used 60 vCPU-minutes."]}}